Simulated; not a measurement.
{"formula": "Tl2HfW3O12", "space_group": "R-3m", "property": "refractive index and optical absorption", "method": {"name": "r²SCAN by independent particles, moved to HSE06's gap, without excitons, local fields, phonons or spin–orbit coupling", "program": "dft", "known_error": "In our tests on 54 crystals with direct gaps over 1.2 eV, it missed the refractive index measured below the gap by 3% on average, while Abbe numbers were about a quarter too high, and absorption near the edge was often only half the measured."}, "notes": ["If p, d or f levels of Tl and W form a band edge, spin–orbit coupling mixes them, which can brighten a weak or forbidden transition, though not one that parity forbids, and can shrink the spread between polarisations.", "The onsets share the error of HSE06's gap. In our tests on 25 oxides of early transition metals to which it gave 2 to 4 eV, HSE06 missed the measured gap, mostly an edge of absorption, by 0.4 eV on average, and was usually too wide.", "Coordinates of k are in the reciprocal axes of the conventional cell.", "The remaining notes are on the crystal's structure and ground state.", "In a wide-gap oxide of Ti, V, Nb, Ta, Mo or W, the gap in r²SCAN is typically 0 to 15% below the measured edge of absorption, by our tests.", "With spin–orbit coupling a gap in r²SCAN is usually too narrow, so it needn't be nearer the real one than the gap without."], "structure": {"cell": {"a": 7.309, "c": 18.26}, "sites": [["Tl", "6c", 0, 0, 0.3408], ["Hf", "3a", 0, 0, 0], ["W", "9d", 0.5, 0, 0.5], ["O", "18h", 0.1214, 0.8786, 0.1843], ["O", "18h", 0.1327, 0.8673, 0.9338]], "relaxed_in": "r²SCAN", "starting_structure": "a calculated one from the Alexandria database"}, "values": {"refractive_index_at_long_wavelengths": 2.24, "electronic_permittivity": 5.03, "refractive_index_at_589_nm": 2.34, "refractive_index_at_589_nm_by_polarisation": {"across c": 2.33, "along c": 2.37}, "birefringence_at_long_wavelengths": 0.039, "birefringence_at_589_nm": 0.04, "abbe_number": 17, "onset_of_direct_absorption_at_1_per_μm_eV": 4.2, "onset_above_band_gap_eV": 0.19, "onset_of_direct_absorption_at_10_per_μm_eV": 4.6, "direct_absorption_at_589_nm_per_μm": 0, "efficiency_of_an_ideal_solar_cell_0.5_μm_thick_by_direct_absorption_percent": 0.0}, "ground_state": {"method": "r²SCAN", "program": "dft", "energy_above_hull_meV_per_atom": 22, "magnetic_order": "none"}, "notes_on_the_results": {"notes": ["Every transition is moved up by 0.93 eV, which makes the least direct gap 4.01 eV, as in HSE06. That is also its band gap, to within 0.02 eV.", "The transition across r²SCAN's least direct gap, at a point near k = (0.35, 0.35, 0), is weak: its Kane energy 2|p|²/m is 0.01 eV, as a mean over polarisations (0.00 across c and 0.03 along c). The first transition at that point whose mean Kane energy is 1 eV or more lies 0.82 eV higher.", "Some polarisation reaches 1 per μm at 4.18 eV, and at 4.46 eV all of them do, a spread of 0.27 eV. By axis, it is first reached at 4.18 eV across c and 4.46 eV along c.", "Up to 11 eV, the mean ε₂, smoothed by 0.1 eV, has peaks of 13 at 5.2 eV and 4.0 at 8.3 eV.", "Spin–orbit coupling, which is left out, narrows the band gap by 0.18 eV, but hardly changes the least direct one."]}, "run_times": {"this_property": ["HSE06 single point with band energies (18 atoms, 25 k-points, bands at 5 k-points): 25 s on 16 vCPUs (AMD EPYC).", "r²SCAN single point with independent-particle optics (18 atoms, 4×4×4 k-mesh, 162 bands, k·p interpolation between the k-points): 71 s on 4 vCPUs (AMD EPYC).", "r²SCAN single point with independent-particle optics (18 atoms, 4×4×4 k-mesh, 1 k-point for the optics, 50 empty bands): 20 s on 4 vCPUs (AMD EPYC).", "Together these used 13 vCPU-minutes."]}}